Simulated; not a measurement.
{"formula": "SrP5", "space_group": "P2_1", "property": "electric field gradients and quadrupole couplings", "method": {"name": "r²SCAN", "program": "dft", "known_error": "In our tests on 74 crystals, 83 quadrupole couplings of various elements lay typically 10% from the measured ones, and within 25% four times in five, though small ones can be far off."}, "notes": ["The gradients are for atoms at rest. Vzz is the tensor's principal value of largest size. A coupling is the size of eQVzz/h, for the isotope's tabulated quadrupole moment Q (Stone, IAEA, INDC(NDS)-0833, 2021). A site's number counts its element's sites in the structure's order."], "caution": "Some of these results are doubtful; see the notes after them.", "structure": {"cell": {"a": 5.68, "b": 16.725, "c": 6.023, "beta": 103.34}, "sites": [["Sr", "2a", 0.0559, 0, -0.0093], ["Sr", "2a", 0.4009, 0.77, 0.9748], ["P", "2a", 0.1009, 0.1333, 0.3414], ["P", "2a", 0.1502, 0.8582, 0.3345], ["P", "2a", 0.1598, 0.2574, 0.2699], ["P", "2a", 0.1969, 0.3227, 0.5922], ["P", "2a", 0.2855, 0.623, 0.6565], ["P", "2a", 0.2958, 0.4384, 0.4621], ["P", "2a", 0.322, 0.6253, 0.2986], ["P", "2a", 0.3214, 0.0797, 0.664], ["P", "2a", 0.3433, 0.9266, 0.6233], ["P", "2a", 0.3812, 0.5024, 0.7855]], "relaxed_in": "r²SCAN", "starting_structure": "a calculated one from the Open Quantum Materials Database"}, "values": {"sites": {"Sr1": {"Vzz_1e21_V_per_m2": 2.83, "asymmetry": 0.24, "Vzz_axis": "at 16° to its shortest bond (to P)", "isotope": "87Sr", "quadrupole_coupling_size_MHz": 20.9, "highest_NQR_line_MHz": 3.46}, "Sr2": {"Vzz_1e21_V_per_m2": 4.05, "asymmetry": 0.24, "Vzz_axis": "at 63° to its shortest bond (to P)", "isotope": "87Sr", "quadrupole_coupling_size_MHz": 29.8, "highest_NQR_line_MHz": 4.95}, "P1": {"Vzz_1e21_V_per_m2": -11.0, "asymmetry": 0.25}, "P2": {"Vzz_1e21_V_per_m2": -9.33, "asymmetry": 1.0}, "P3": {"Vzz_1e21_V_per_m2": -12.7, "asymmetry": 0.63}, "P4": {"Vzz_1e21_V_per_m2": -8.87, "asymmetry": 0.21}, "P5": {"Vzz_1e21_V_per_m2": -9.77, "asymmetry": 0.14}, "P6": {"Vzz_1e21_V_per_m2": -8.58, "asymmetry": 0.46}, "P7": {"Vzz_1e21_V_per_m2": -10.8, "asymmetry": 0.74}, "P8": {"Vzz_1e21_V_per_m2": -10.1, "asymmetry": 0.39}, "P9": {"Vzz_1e21_V_per_m2": -7.72, "asymmetry": 0.11}, "P10": {"Vzz_1e21_V_per_m2": -12.9, "asymmetry": 0.53}}}, "ground_state": {"method": "r²SCAN", "program": "dft", "energy_above_hull_meV_per_atom": 55, "magnetic_order": "none"}, "notes_on_the_results": {"notes": ["Where the asymmetry is near 1, Vzz's sign and axis say little.", "The remaining notes are on the crystal's structure and ground state.", "At its size, the gap in r²SCAN is typically 20 to 40% too narrow, by our tests, and can be under half the real one."]}, "run_times": {"this_property": ["r²SCAN single point with electric field gradients (24 atoms, 80 k-points): 20 s on 16 vCPUs (AMD EPYC)."]}}